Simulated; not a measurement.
{"material": "amorphous Hf₇₀Si₁₉Al₁₁ oxide", "family": "amorphous high-κ oxides", "design": {"base": "Hf", "second": "Si", "second_percent": 19, "third": "Al", "third_percent": 11, "fourth": null, "fourth_percent": 0, "nitrogen": 0}, "nominal_atomic_percent": {"Al": 3.74, "Hf": 23.77, "O": 66.04, "Si": 6.45}, "method": "The learned potential PET-MAD-S 1.6 cooled 6 melts of about 101 atoms (starting temperature 4200 to 4400 K) at 93 to 96 K/ps, with its pressure corrected to DFT's, to 45% of their starting temperature, and then to 300 K in a few ps. r²SCAN+rVV10 then relaxed each glass's atoms and volume at 0 K. Springs kept the hot anions from pairing. So fast a quench leaves more disorder than a real glass has, and the composition may really crystallise or unmix. VASP then calculated the cells in r²SCAN+rVV10 at one k-point, without spin. A cell counts as relaxed if no force is over 0.15 eV/Å. A learned potential proposes how the ions follow a strain or a field, and directions in which it slides are pinned. That can leave one cell's modulus a fifth too high. The moduli are Voigt's averages, an upper bound. Neighbours are counted within 1.32 times the cation's usual distance to its three nearest anions, and their means are over the cations. The mean bond length averages each kind of bond's median. The formation energy is from the elements' crystals and molecules, whose runs had their own cutoff and k-meshes, with no correction. The electrons' responses are plain r²SCAN's. The spectrum is of independent electrons on a finer mesh, with the empty bands raised by HSE06's shift. Tauc's line is fitted where α is 30,000 to 200,000 per cm, and no gap is given where it ends well below the cells' lowest transitions. The index is at 633 nm, from ε∞ in a finite field, with that spectrum's dispersion.", "check_against_measurements": {"summary": "Against measurements on dense films and bulk glasses of oxides and oxynitrides, this method's mean error, and its root-mean-square error in a change, were: density 1% low and 5% (45 cases); Young's modulus 18% low and 21% (29 cases); index 1% high and 3% (34 cases); dielectric constant κ 3% low and 37% (76 cases); Tauc gap 13% low and 23% (31 cases, and 1 with no value). Over amorphous materials of all sorts, they were 1% high and 2% for 50 bond lengths, and 1% high and 13% for 53 coordination numbers. No formation energy or thermal conductivity was compared.", "properties": {"density": {"bar": "met", "least_change_taken_as_resolved": "12%"}, "Young's modulus": {"bar": "missed, with an error in a change of 21% (23% among films), against a bar of 11% and 64% for predicting no change", "least_change_taken_as_resolved": "26%"}, "refractive index": {"bar": "missed, with an error in a change of 4.1% among films, against a bar of 3.5% and 19% for predicting no change", "least_change_taken_as_resolved": "7%"}, "dielectric constant κ": {"bar": "missed, with an error in a change of 37% (45% among films), against a bar of 15% and 90% for predicting no change", "least_change_taken_as_resolved": "57%"}, "Tauc gap": {"bar": "missed, with an error in a change of 23%, against a bar of 9% and 39% for predicting no change", "least_change_taken_as_resolved": "26%"}, "mean bond length": {"bar": "missed, with an error in a change of 2.7% among films, against a bar of 2% and 22% for predicting no change", "least_change_taken_as_resolved": "4%"}, "mean coordination number": {"bar": "missed, with an error in a change of 13% (15% among films), against a bar of 10% and 69% for predicting no change", "least_change_taken_as_resolved": "17%"}}}, "density_g_per_cm3": {"mean": 7.436, "standard_error": 0.039, "cells": 6}, "youngs_modulus_gpa": {"mean": 134.206, "standard_error": 8.339, "cells": 6}, "refractive_index": {"mean": 1.934, "standard_error": 0.002, "cells": 4}, "static_dielectric_constant": {"mean": 13.138, "standard_error": 0.055, "cells": 4}, "tauc_gap_ev": {"mean": 5.649, "standard_error": 0.094, "cells": 4}, "mean_coordination": {"mean": 5.678, "standard_error": 0.071, "cells": 6}, "mean_bond_length_angstrom": {"mean": 2.014, "standard_error": 0.006, "cells": 6}, "formation_energy_ev_per_atom": {"mean": -3.503, "standard_error": 0.005, "cells": 6}, "reuss_lower_bound_on_youngs_modulus_gpa": 121.72, "neighbours": {"Al": {"O": {"number": 4.636, "median_distance_angstrom": 1.823}}, "Hf": {"O": {"number": 6.25, "median_distance_angstrom": 2.103}}, "O": {"Al": {"number": 0.256, "median_distance_angstrom": 1.823}, "Hf": {"number": 2.256, "median_distance_angstrom": 2.103}, "Si": {"number": 0.406, "median_distance_angstrom": 1.636}}, "Si": {"O": {"number": 4.154, "median_distance_angstrom": 1.636}}}, "spectrum": {"note": "Near and below the gap it includes the defect states that so fast a quench leaves.", "photon_energy_ev": [4.6, 5.1, 5.6, 6.1, 6.6, 7.1, 7.6, 8.1, 8.6], "epsilon_2": [0.0, 0.003, 0.028, 0.228, 0.861, 1.9, 3.157, 3.943, 4.222]}, "notes_on_the_results": {"remarks": ["HSE06's highest filled and lowest empty levels at Γ, which may be a defect's, lie 5.30, 5.70, 4.94, 5.51 eV apart in the cells. It puts the six levels on each side of the gap 1.13 eV further apart, on average, than r²SCAN does.", "Tauc's line is fitted to the cells' mean r²SCAN spectrum of independent electrons, raised by that much, where α is 30,000 to 200,000 cm⁻¹. α first reaches 10,000 cm⁻¹ at 5.80 eV and 100,000 cm⁻¹ at 6.55 eV.", "The cells' own indices are 1.938, 1.931, 1.932, 1.935, and those cells' mean density is 7.420 g/cm³."]}, "run_times": ["melt and quench on the learned potential PET-MAD-S 1.6 (with VASP's single points, to correct its pressure), 6 runs (98 to 103 atoms): 6,264 to 8,141 s each on 4 vCPUs (AMD EPYC).", "r²SCAN+rVV10 relaxation in VASP, 6 runs (98 to 103 atoms): 363 to 710 s each on 16 vCPUs (AMD EPYC).", "r²SCAN response to a field in VASP, 4 runs (100 to 103 atoms): 1,118 to 2,053 s each on 16 vCPUs (AMD EPYC).", "r²SCAN+rVV10 force constants in VASP, 4 runs (100 to 103 atoms): 500 to 836 s each on 16 vCPUs (AMD EPYC).", "r²SCAN+rVV10 elastic constants in VASP, 6 runs (98 to 103 atoms): 1,009 to 1,761 s each on 16 vCPUs (AMD EPYC).", "HSE06 levels in VASP, 4 runs (100 to 103 atoms): 172 to 270 s each on 16 vCPUs (AMD EPYC).", "r²SCAN optical spectrum in VASP, 4 runs (100 to 103 atoms): 547 to 976 s each on 16 vCPUs (AMD EPYC)."]}